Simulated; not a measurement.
{"formula": "Bi3AsTe3S3", "space_group": "R3m", "property": "second-order optical susceptibility", "method": {"name": "r²SCAN perturbation theory to third order, for the electrons at low frequency with the ions held, on the structure from r²SCAN+rVV10", "program": "The DFT code, with our own scripts for the figures over directions", "known_error": "The error of these figures isn't known, since our tests against measurement counted no such run."}, "notes": ["The response has local fields but no excitons, and keeps r²SCAN's own gap, which is about 0.3 eV on its k-mesh, though a mesh can miss the band edges.", "Where a cation has a lone pair, as Pb, Bi and Sn can, r²SCAN can greatly overstate the polar distortion, as it did in PbTiO₃ and Sn₂P₂S₆.", "The remaining notes are on the crystal's structure and ground state.", "Without spin–orbit coupling, the gap in r²SCAN+rVV10 of a compound of Pb, Bi or Po can be far wider than the real one, as it is in PbTe and Bi₂Te₃.", "With spin–orbit coupling a gap in r²SCAN+rVV10 is usually too narrow, so it needn't be nearer the real one than the gap without."], "caution": "Some of these results are doubtful; see the notes after them.", "values": {"powder_d_pm_per_V": null, "largest_d_with_pump_and_harmonic_polarised_alike_pm_per_V": null}, "structure": {"cell": {"a": 4.109, "c": 58.888}, "sites": [["Bi", "3a", 0, 0, 0], ["Bi", "3a", 0, 0, 0.1049], ["Bi", "3a", 0, 0, 0.4996], ["As", "3a", 0, 0, 0.6104], ["Te", "3a", 0, 0, 0.1977], ["Te", "3a", 0, 0, 0.4072], ["Te", "3a", 0, 0, 0.9176], ["S", "3a", 0, 0, 0.3034], ["S", "3a", 0, 0, 0.6905], ["S", "3a", 0, 0, 0.8029]], "relaxed_in": "r²SCAN+rVV10", "starting_structure": "a calculated one, made by putting other elements into a structure from the Materials Project or the Crystallography Open Database and relaxing it with the learned potential PET-OMat"}, "ground_state": {"method": "r²SCAN+rVV10", "program": "dft", "energy_above_hull_meV_per_atom": 39, "magnetic_order": "none"}, "notes_on_the_results": {"notes": ["This run failed a check, so its figures are only in these notes, as calculated, and aren't given as values. In r²SCAN+rVV10 the gap is only 0.25 eV, under our limit of 0.3 eV, below which a response of third order may be far off. In r²SCAN+rVV10 the least direct gap is only 0.28 eV, under our limit of 0.7 eV, below which a response of third order depends strongly on the gap, and may not be converged.", "d = χ⁽²⁾/2 in pm/V, with x along a and z along c: d₂₂ = +1282, d₃₁ = −1268, d₃₃ = −247, and symmetry gives the rest.", "Kurtz and Perry's root mean square over orientations, as for a powder, is 1555 pm/V. With the pump and its harmonic polarised alike, d reaches 2301 pm/V, at θ = 63° from z and φ = 30° from x.", "The electrons' refractive index at low frequency is 4.797 for light polarised across c and 3.737 along it. Miller's ratio, the powder's d over the cube of the mean susceptibility of 19.0, is 0.227 pm/V. The run bounds its own numerical error at 2.12 pm/V in an entry of d.", "A polar vibration, at 8 cm⁻¹, is too near zero to tell whether the crystal would distort.", "Spin–orbit coupling, which this response leaves out, closes the crystal's calculated gap, and if it closes the real one these values don't hold."]}, "run_times": {"this_property": ["r²SCAN DFPT Raman tensors and χ⁽²⁾ with their ground state (10 atoms, 49 k-points, 1,323-point k-mesh for the density and further k-points of its own for the field's response): 35 min on 16 vCPUs (Intel Xeon)."]}}